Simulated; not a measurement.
{"formula": "KNa2BN2", "space_group": "I4/mmm", "property": "orbital make-up of the electronic states", "method": {"name": "r²SCAN, with Löwdin's projections of the states", "program": "our DFT code", "known_error": "In our tests on 61 crystals, our DFT code and VASP agreed within 0.05 eV on a centre and 1 point on a share nine times in ten, but another choice of orbitals often changes a share by 10 to 60% of itself, and typically moves a centre by 0.1 eV, or by 0.3 for an early metal's d and 0.7 for a metal's p."}, "notes": ["Our DFT code projects the states on free atoms' orbitals, made orthogonal by Löwdin's method, and our own script averages over energy, so counts and shares are approximate.", "A shell's centre is the mean energy of the middle 80% of its filled states, over all its element's atoms, and its marks are the means around their 10% and 90% points. Its count includes its share of the bonds, so a formally empty shell has one too.", "What a shell has below the lowest energy that is counted, as in the 2s bands of N, O and F, is left out, so its count can be short.", "Energies are from the valence-band top, and states are counted down to −12 eV, or −17 for K 3p. A shell may have gaps between its marks, so its centre is a mean and needn't be a level. Weight in a distant band can pull a mark far out, and the centre too.", "The shares of the highest filled and the lowest empty state are means over any states that are degenerate with them. Those within 0.3 eV can differ, since a flatter band nearby can outweigh that state.", "The remaining notes are on the crystal's structure and ground state.", "The gap in r²SCAN is typically 20 to 30% too narrow, by our tests."], "caution": "Some of these results are doubtful; see the notes after them.", "values": {"filled_shells": {"K 3p": {"electrons_per_atom": 6.0, "centre_eV": -14.22, "lower_mark_eV": -14.6, "upper_mark_eV": -13.9}, "B 2p": {"electrons_per_atom": 1.6, "centre_eV": -2.71, "lower_mark_eV": -3.2, "upper_mark_eV": -2.4}, "N 2p": {"electrons_per_atom": 4.5, "centre_eV": -1.92, "lower_mark_eV": -3.7, "upper_mark_eV": -0.2}}, "shares_within_0.3_eV_of_the_valence_band_top_percent": {"N 2p": 96, "the rest": 4}, "shares_within_0.3_eV_of_the_conduction_band_bottom_percent": {"N 2p": 2, "the rest": 98}, "shares_of_the_highest_filled_state_percent": {"N 2p": 97, "the rest": 3}, "shares_of_the_lowest_empty_state_percent": {"the rest": 100}}, "structure": {"cell": {"a": 4.206, "c": 10.272}, "sites": [["K", "2a", 0, 0, 0], ["Na", "4d", 0, 0.5, 0.25], ["B", "2b", 0, 0, 0.5], ["N", "4e", 0, 0, 0.3691]], "relaxed_in": "r²SCAN", "starting_structure": "a calculated one from the Materials Project"}, "ground_state": {"method": "r²SCAN", "program": "our DFT code", "energy_above_hull_meV_per_atom": 0, "magnetic_order": "none"}, "notes_on_the_results": {"notes": ["The highest energy at which K 3p holds most of the states is −13.95 eV, with no empty range between that and the next filled states.", "The rest of the states lies in shells that aren't named, such as most elements' outer s, or in no orbital, as between the atoms. At the conduction-band bottom it is so large that the named shells are a poor description. Most metals' empty p shells aren't projected on, so their neighbours' counts and shares take in part of that weight."]}, "run_times": {"this_property": ["Our DFT code, r²SCAN single point with density of states (6 atoms, 7×7×7 k-mesh, 14×14×14 k-mesh for the density of states): 11 s on 4 vCPUs (AMD EPYC)."]}}